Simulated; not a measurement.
{"formula": "Li2C2N8·2H2O", "space_group": "P-1", "property": "relaxed structure and formation energy", "method": {"name": "r²SCAN+rVV10", "program": "dft", "known_error": "On molecular and organic crystals with hydrogen in our tests, none with a Hubbard U, it put 14 formation energies 0.1 eV per atom below their measured enthalpies, and made volumes 5% too small, on average. Its competing phases and elements may have used any of our builds. Put on one zero, their energies agreed within 0.13 meV per atom in nine of ten, but about one magnetic run in fifty ended in another state."}, "notes": ["A learned potential took the relaxation's first steps, and DFT finished it. No distortion of lower symmetry was looked for, except any that an order of spins or orbitals brings, so the crystal may be unstable against one.", "The hull is built from a list of measured and predicted phases of these elements, in the same method. Most of those were relaxed by a learned potential and then loosely by DFT, which in a few left the potential's cell as it was.", "The formation energy leaves out zero-point energy, which matters with so much hydrogen.", "An organic compound can lie far above the hull and still keep, since its bonds change only over high barriers.", "A label such as N1 counts that element's sites, in the structure's order.", "The formation energy is relative to bcc Li, graphite, O₂ molecules, N₂ molecules and H₂ molecules.", "Our list of phases has no other structure of this formula, so none was compared.", "The gap in r²SCAN+rVV10 is typically 20 to 30% too narrow, by our tests."], "structure": {"cell": {"a": 3.322, "b": 7.319, "c": 7.391, "alpha": 83.17, "beta": 87.87, "gamma": 80.76}, "sites": [["Li", "2i", 0.0634, 0.133, 0.2806], ["C", "2i", 0.0447, 0.5784, 0.4377], ["O", "2i", 0.4629, 0.7709, 0.8414], ["N", "2i", -0.0026, 0.7542, 0.4775], ["N", "2i", 0.1125, 0.8517, 0.3259], ["N", "2i", 0.1874, 0.5664, 0.2673], ["N", "2i", 0.2259, 0.7398, 0.2015], ["H", "2i", 0.4027, 0.7683, 0.9742], ["H", "2i", 0.4324, 0.3597, 0.1799]], "relaxed_in": "r²SCAN+rVV10", "before_relaxation": {"source": "a calculated one from the Materials Cloud three-dimensional crystals database, as copied in the data set Massive Atomic Diversity", "space_group": "P-1", "cell": {"a": 3.382, "b": 7.341, "c": 7.438, "alpha": 82.98, "beta": 85.21, "gamma": 79.43}, "sites": [["Li", "2i", 0.0713, 0.1321, 0.2793], ["C", "2i", 0.0503, 0.5772, 0.4377], ["O", "2i", 0.447, 0.7731, 0.8386], ["N", "2i", 0.0026, 0.7543, 0.4761], ["N", "2i", 0.1267, 0.8487, 0.324], ["N", "2i", 0.2046, 0.5626, 0.2671], ["N", "2i", 0.2473, 0.7343, 0.2002], ["H", "2i", 0.3898, 0.7674, 0.9747], ["H", "2i", 0.4392, 0.3597, 0.1863]]}}, "values": {"formation_energy_eV_per_atom": -0.477, "energy_above_hull_meV_per_atom": 181, "cohesive_energy_eV_per_atom": 4.48, "band_gap_eV": 4.62, "gap_is_direct": false, "least_direct_gap_eV": 4.82, "density_g_per_cm3": 1.75, "volume_Å3_per_atom": 9.78, "magnetic_order": "none", "dimensions_of_bonding": 2, "is_polar": false, "nearest_neighbours_Å": {"O–H": 0.99, "N–N": 1.31, "C–N": 1.34, "Li–O": 1.97}, "neighbours": {"Li": "2 O at 1.97 and 1.98 Å and 2 N at 2.03 and 2.05 Å [LiO₂N₂ tetrahedron, angles 104 to 116°]", "C": "2 N at 1.34 Å and 1 C at 1.45 Å", "O": "2 H at 0.99 Å (106° apart) and 2 Li at 1.97 and 1.98 Å (Li–O–Li 114°)", "N1": "1 N at 1.33 Å, 1 C at 1.34 Å (N–N–C 105°) and 1 Li at 2.05 Å", "N2": "2 N at 1.31 and 1.33 Å (110° apart) and 1 Li at 2.03 Å", "N3": "1 N at 1.33 Å and 1 C at 1.34 Å (N–N–C 105°)", "N4": "2 N at 1.31 and 1.33 Å (110° apart)", "H1 and H2": "1 O at 0.99 Å, facing 1 N at 1.76 to 1.78 Å (O–H···N 166 to 169°)"}, "shortest_distances_of_other_pairs_Å": {"Li–Li": 3.32}, "lowest_mixture_of_other_formulas": [{"formula": "C3H6N6", "space_group": "P2_1/c", "share_of_atoms": 0.278, "formation_energy_eV_per_atom": -0.23}, {"formula": "N2", "space_group": "P4_2/mnm", "share_of_atoms": 0.259, "formation_energy_eV_per_atom": -0.047, "structure_is_from": "the Materials Project"}, {"formula": "Li2CO3", "space_group": "C2/c", "share_of_atoms": 0.222, "formation_energy_eV_per_atom": -2.05, "structure_is_from": "the Materials Project"}, {"formula": "NH3", "space_group": "P2_13", "share_of_atoms": 0.148, "formation_energy_eV_per_atom": -0.365, "structure_is_from": "the Materials Project"}, {"formula": "Li2CN2", "space_group": "I4/mmm", "share_of_atoms": 0.093, "formation_energy_eV_per_atom": -0.778, "structure_is_from": "the Materials Project"}], "energy_above_that_mixture_meV_per_atom": 181}, "notes_on_the_results": {"notes": ["Through its 2 O and 2 N, Li shares corners with 2 Li (Li–O–Li 114°). That count leaves out C.", "The strongest bonds, judged by their lengths, form layers, and the shortest contact between those is N–H at 1.76 Å. Between atoms other than H it is O–N at 2.74 Å.", "No moments survive from a start with parallel spins.", "The band gap is indirect, from a point near k = (0.14, −0.43, 0.17) to a point near k = (0.48, 0.27, 0.44). The least direct gap lies at a point near k = (0.47, 0.23, 0.5). Here k is in the reciprocal axes of the conventional cell."]}, "run_times": {"relaxation_and_ground_state": ["The learned potential PET-MAD, first guess at the structure, which DFT may not use (18 atoms): 21 s on 4 vCPUs (Intel Xeon).", "r²SCAN+rVV10 single point (18 atoms, 56 k-points, spin-polarised): 8 s on 16 vCPUs (AMD EPYC).", "r²SCAN+rVV10 relaxation, 2 runs (18 atoms): 10 s (240 k-points, 2 steps) and 16 s (56 k-points, 12 steps) on 16 vCPUs (AMD EPYC).", "r²SCAN+rVV10 single point with band energies, 2 runs (18 atoms, 56 k-points): 6 s (bands at 61 k-points) and 11 s (bands at 216 k-points) on 16 vCPUs (AMD EPYC).", "Together these used 15 vCPU-minutes."]}}